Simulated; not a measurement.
{"formula": "Sc5MgAg3", "space_group": "P6_3/mcm", "property": "Bader charges", "method": {"name": "r²SCAN, with Bader's analysis of the density", "program": "our DFT code", "known_error": "In our tests on over 100 crystals, our DFT code's and VASP's mean charges of an element differed by 0.01 e in the median, and by about 0.3 e at most, in perchlorates, where our DFT code's match a calculation with all the electrons."}, "notes": ["Sites are numbered by element in the order of the structure's list, and are given only where an element's atoms differ by 0.05 e or more.", "A Bader charge is not an oxidation state: in a salt it's usually smaller, and in an alloy it also counts how the atoms share the space.", "Our own script averages the atoms' charges, and gives any maximum of the density on a bond between two like atoms of a non-metal or metalloid to those atoms.", "Electrons between the atoms, as in an electride, count as an atom's unless the density has a maximum there."], "caution": "Some of these results are doubtful; see the notes after them.", "values": {"mean_charges_e": {"Sc": 1.34, "Mg": null, "Ag": -2.53}, "charges_of_unlike_sites_e": {"Sc1": 1.25, "Sc2": 1.4}, "mean_basin_volumes_Å3": {"Sc": 13.7, "Mg": 10.5, "Ag": 36.7}, "electrons_outside_the_atoms_per_formula_unit": null}, "structure": {"cell": {"a": 8.466, "c": 6.159}, "sites": [["Sc", "4d", "1/3", "2/3", 0], ["Sc", "6g", 0.3288, 0, 0.25], ["Mg", "2b", 0, 0, 0], ["Ag", "6g", 0.6573, 0, 0.25]], "relaxed_in": "r²SCAN", "starting_structure": "a calculated one from the Alexandria database"}, "ground_state": {"method": "r²SCAN", "program": "our DFT code", "energy_above_hull_meV_per_atom": 63, "magnetic_order": "ferromagnetic", "kind_of_order_is_decided_in_this_method": false}, "notes_on_the_results": {"notes": ["The density has maxima away from the nuclei, whose 0.22 electrons per formula unit belong to no atom.", "Some are so faint that a small change of the density could remove them. Mg has +1.12 e with them and about +0.89 without, so its charge is not settled.", "The remaining notes are on the crystal's structure and ground state.", "The magnetic order is undecided, since the lowest states are too close to rank with confidence. DFT often gives a metal weak moments that the real one lacks, so this one's may not be real."]}, "run_times": {"this_property": ["Our DFT code, r²SCAN single point with Bader charges (18 atoms, 288 k-points, spin-polarised): 91 s on 16 vCPUs (Intel Xeon)."]}}